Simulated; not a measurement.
{"formula": "WMo2MnB4", "space_group": "Amm2", "property": "magnetic moments under pressure", "method": {"name": "r²SCAN, from cells of slightly less and more volume with the shape and atoms relaxed, at 0 K", "program": "dft", "known_error": "In our tests of r²SCAN on three strongly magnetic metals, the net moment's fall with pressure was within 12% of the measured one in two of them, but three times too small in YFe₂, and in 29 crystals whose d ln m/d ln V was 1 or more, another meta-GGA found no magnetic order in half, and typically differed by a factor of two in the rest."}, "notes": ["The values leave out spin–orbit coupling.", "The remaining notes are on the crystal's structure and ground state.", "r²SCAN can give a metal moments that are too large, or that the real one lacks, and can choose the wrong order."], "structure": {"cell": {"a": 6.083, "b": 3.145, "c": 8.334}, "sites": [["W", "2a", 0, 0, 0], ["Mo", "4c", 0.2541, 0, 0.2884], ["Mn", "2b", 0.5, 0, 0.0025], ["B", "2a", 0, 0, 0.7053], ["B", "2b", 0.5, 0, 0.6992], ["B", "4c", 0.2559, 0, 0.5791]], "relaxed_in": "r²SCAN", "starting_structure": "a calculated one, made by putting other elements into a structure from the Materials Project or the Crystallography Open Database and relaxing it with the learned potential PET-OMat"}, "values": {"log_moment_slope_with_log_volume": 1.85, "hydrostatic_bulk_modulus_GPa": 291}, "ground_state": {"method": "r²SCAN", "program": "dft", "energy_above_hull_meV_per_atom": 24, "magnetic_order": "ferromagnetic"}, "notes_on_the_results": {"notes": ["With 2% less and more volume (steps of 0.02 in ln V), and the shape and atoms relaxed, in the same magnetic order, the pressure changes by +6.07 and −5.57 GPa, which is a bulk modulus of 291 GPa. Each 1% of volume changes a by 0.34%, b by 0.36% and c by 0.30%.", "The integral of the spin density's size, which is 0.44 μB per atom, changes by −3.75% when squeezed and by +3.65% when stretched, so d ln m/d ln V is 1.85. The net moment changes by −0.066 and +0.059 μB per formula unit."]}, "run_times": {"this_property": ["r²SCAN relaxation in a fixed cell, 6 runs (8 atoms, 1,024 k-points, spin-polarised): from 17 s (2 steps) to 30 s (4 steps) on 16 vCPUs (AMD EPYC), summing to 2.4 min."]}}